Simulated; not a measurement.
{"formula": "MgH2P2O6·4H2O", "space_group": "P-1", "property": "relaxed structure and formation energy", "method": {"name": "r²SCAN+rVV10", "program": "dft", "known_error": "On molecular and organic crystals with hydrogen in our tests, none with a Hubbard U, it put 14 formation energies 0.1 eV per atom below their measured enthalpies, and made volumes 5% too small, on average. Its competing phases and elements may have used any of our builds. Put on one zero, their energies agreed within 0.13 meV per atom in nine of ten, but about one magnetic run in fifty ended in another state."}, "notes": ["The hull is built from a list of measured and predicted phases of these elements, in the same method. Most of those were relaxed by a learned potential and then loosely by DFT, which in a few left the potential's cell as it was.", "The formation energy leaves out zero-point energy, which matters with so much hydrogen.", "A label such as H1 counts that element's sites, in the structure's order.", "The formation energy is relative to hcp Mg, H₂ molecules, black P (measured enthalpies usually start from red P or else from white P, which lies higher) and O₂ molecules.", "Our list of phases has no other structure of this formula, so none was compared.", "The gap in r²SCAN+rVV10 is typically 20 to 30% too narrow, by our tests."], "structure": {"cell": {"a": 5.077, "b": 6.478, "c": 7.066, "alpha": 112.04, "beta": 98.59, "gamma": 98.15}, "sites": [["Mg", "1a", 0, 0, 0], ["H", "2i", 0.2303, 0.3314, 0.8964], ["H", "2i", 0.2431, 0.4455, 0.1408], ["H", "2i", 0.3136, 0.8692, 0.261], ["H", "2i", 0.372, 0.2892, 0.5696], ["H", "2i", 0.5178, 0.0316, 0.2027], ["P", "2i", 0.0612, 0.6728, 0.5095], ["O", "2i", 0.1381, 0.8358, 0.7358], ["O", "2i", 0.1983, 0.2881, 0.6182], ["O", "2i", 0.2272, 0.3018, 0.021], ["O", "2i", 0.2799, 0.6751, 0.3857], ["O", "2i", 0.3249, 0.9709, 0.1886]], "relaxed_in": "r²SCAN+rVV10", "before_relaxation": {"source": "a measured one from the Crystallography Open Database", "space_group": "P-1", "cell": {"a": 5.149, "b": 6.595, "c": 7.096, "alpha": 112.31, "beta": 98.55, "gamma": 98.28}, "sites": [["Mg", "1a", 0, 0, 0], ["H", "2i", 0.22, 0.323, 0.922], ["H", "2i", 0.229, 0.41, 0.105], ["H", "2i", 0.326, 0.895, 0.256], ["H", "2i", 0.345, 0.303, 0.586], ["H", "2i", 0.491, 0.027, 0.199], ["P", "2i", 0.0564, 0.6696, 0.5078], ["O", "2i", 0.1302, 0.8332, 0.7329], ["O", "2i", 0.2044, 0.3005, 0.62], ["O", "2i", 0.2204, 0.2973, 0.0191], ["O", "2i", 0.271, 0.6732, 0.3842], ["O", "2i", 0.3263, 0.9689, 0.185]]}}, "values": {"formation_energy_eV_per_atom": -1.576, "energy_above_hull_meV_per_atom": 37, "cohesive_energy_eV_per_atom": 4.22, "band_gap_eV": 5.97, "gap_is_direct": false, "least_direct_gap_eV": 6.44, "density_g_per_cm3": 2.05, "volume_Å3_per_atom": 9.04, "magnetic_order": "none", "dimensions_of_bonding": 1, "is_polar": false, "nearest_neighbours_Å": {"H–O": 0.97, "P–O": 1.5, "Mg–O": 2.04}, "neighbours": {"Mg": "6 O (2 at 2.04, 2 at 2.05 and 2 at 2.07 Å) [MgO₆ octahedron]", "H1, H2 and H3": "1 O at 0.97 to 0.98 Å, facing 1 O at 1.77 to 1.86 Å (O–H···O 162 to 178°)", "H4 and H5": "1 O at 0.98 to 0.99 Å, facing 1 O at 1.71 to 1.75 Å (O–H···O 152 to 172°)", "P": "3 O (1 at 1.50, 1 at 1.51 and 1 at 1.59 Å) and 1 P at 2.18 Å", "O1": "1 P at 1.50 Å and 1 Mg at 2.05 Å", "O2": "1 H at 0.99 Å and 1 P at 1.59 Å", "O3 and O5": "2 H at 0.97 to 0.98 Å (108 to 109° apart) and 1 Mg at 2.04 to 2.07 Å", "O4": "1 P at 1.51 Å"}, "lowest_mixture_of_other_formulas": [{"formula": "Mg(H2PO4)2·2H2O", "space_group": "P2_1/c", "share_of_atoms": 0.913, "formation_energy_eV_per_atom": -1.766, "structure_is_from": "the Materials Project"}, {"formula": "H2", "space_group": "I4/mmm", "share_of_atoms": 0.087, "formation_energy_eV_per_atom": -0.004, "structure_is_from": "the Materials Project"}], "energy_above_that_mixture_meV_per_atom": 37}, "measured": ["Measured at 223 K: a = 5.149 Å, b = 6.595 Å, c = 7.096 Å, α = 112.31°, β = 98.55° and γ = 98.28° (Gjikaj and Haase, Acta Crystallographica E, 2015; COD 2240885). The relaxed volume is 3.3% smaller. In the measured cell, the relaxed fractional coordinates put every atom but H within 0.08 Å of its measured place, and every H within 0.27 Å. A measured place of H is often rough, above all where it was found with X-rays, which hardly see H and put it too near the atom that it is bonded to.", "Measured: volume 9.35 Å³/atom (223 K, diffraction)."], "notes_on_the_results": {"notes": ["DFT reaches this structure both by itself and after a learned potential has taken the relaxation's first steps. No distortion of lower symmetry was looked for, except any that an order of spins or orbitals brings, so the crystal may be unstable against one.", "Through its 6 O, Mg shares corners with 2 P. Through its 3 O, P shares a corner with 1 Mg.", "The strongest bonds, judged by their lengths, form chains, and the shortest contact between those is H–O at 1.71 Å. Between atoms other than H it is O–O at 2.63 Å.", "The relaxed crystal is itself among the listed phases, and the Materials Project or the COD lists a sample in its space group.", "No moments survive from a start with parallel spins.", "The band gap is indirect, from the zone-boundary point k = (0.5, −0.5, 0) to Γ. The least direct gap lies at the zone-boundary point k = (0.5, −0.5, 0). Here k is in the reciprocal axes of the conventional cell."]}, "run_times": {"relaxation_and_ground_state": ["The learned potential PET-MAD, first guess at the structure, which DFT may not use (23 atoms): 14 s on 4 vCPUs (Intel Xeon).", "r²SCAN+rVV10 single point, 2 runs (23 atoms, 45 k-points, spin-polarised): 6 to 8 s each on 16 vCPUs (AMD EPYC).", "r²SCAN+rVV10 relaxation, 4 runs (23 atoms): from 10 s (200 k-points, 2 steps) to 13 s (45 k-points, 12 steps) on 16 vCPUs (AMD EPYC), summing to 47 s.", "r²SCAN+rVV10 single point with band energies, 2 runs (23 atoms, 45 k-points): 8 s (bands at 31 k-points) and 11 s (bands at 154 k-points) on 16 vCPUs (AMD EPYC).", "Together these used 22 vCPU-minutes."]}}